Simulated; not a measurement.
{"formula": "Ag2Nb4O11", "space_group": "Cc", "property": "large polarons", "method": {"name": "r²SCAN, by Fröhlich's model and Feynman's solution of it, from the band masses, the Born charges and the vibrations at Γ", "program": "dft", "known_error": "In our tests on six simple semiconductors and halides, the electrons' coupling lay within 20% of the value that follows from measurements in five (listed by Devreese, arXiv:cond-mat/0004497) and was half of it in CuCl (whose measured phonon we took from memory), and holes, edges of d or f bands and compounds of Pb, Bi or Po weren't tested."}, "notes": ["Masses are in electron masses, at the polar phonons' energy from each band edge, and α is the Fröhlich coupling. The model leaves out short-range forces, which can trap a carrier whatever its α.", "Here k is in the reciprocal vectors of the cell that is given.", "The remaining notes are on the crystal's structure and ground state.", "r²SCAN puts Cu's and Ag's filled d levels too high, so such a compound's gap is typically 0.8 to 1.5 eV too narrow, and can close."], "structure": {"cell": {"a": 11.048, "b": 6.106, "c": 12.822, "beta": 105.65}, "sites": [["Ag", "4a", 0, 0.2367, 0], ["Ag", "4a", 0.1588, 0.261, 0.4807], ["Nb", "4a", 0.0746, 0.3765, 0.7466], ["Nb", "4a", 0.2464, 0.0732, 0.2343], ["Nb", "4a", 0.3349, 0.2384, 0.9938], ["Nb", "4a", 0.3915, 0.4244, 0.7357], ["O", "4a", -0.0094, 0.3656, 0.5728], ["O", "4a", 0.0692, 0.019, 0.7362], ["O", "4a", 0.1474, 0.3645, 0.8943], ["O", "4a", 0.1831, 0.3617, 0.231], ["O", "4a", 0.2315, 0.087, 0.0744], ["O", "4a", 0.2259, 0.2558, 0.7044], ["O", "4a", 0.3022, 0.0071, 0.3871], ["O", "4a", 0.3385, 0.4896, 0.5774], ["O", "4a", 0.4087, 0.2452, 0.2587], ["O", "4a", 0.3999, 0.4142, 0.8885], ["O", "4a", 0.4534, 0.1353, 0.7358]], "relaxed_in": "r²SCAN", "starting_structure": "a measured one from the Crystallography Open Database"}, "values": {"electron_frohlich_coupling": 3.81, "electron_polaron_binding_meV": 263, "electron_polaron_mass_m_e": null, "hole_frohlich_coupling": null, "hole_polaron_binding_meV": null, "hole_polaron_mass_m_e": null, "mean_longitudinal_polar_phonon_meV": 66}, "ground_state": {"method": "r²SCAN", "program": "dft", "energy_above_hull_meV_per_atom": 4, "magnetic_order": "none"}, "notes_on_the_results": {"notes": ["ε∞ is 6.09 and ε₀ is 145, and 1/ε∞ − 1/ε₀, as a mean over directions, is 0.156. The longitudinal polar modes that screen most lie between 27 and 106 meV. One mean stands for them only roughly.", "Electrons, at the zone-boundary point k = (1, 0, 0): the conductivity mass is 1.9, and α uses ⟨√m⟩² = 2.6. Summed over the polar modes, α is 3.81, and with a mean phonon of 65 meV the length √(ħ/2mω) is 4.8 Å. The polaron is bound by 263 meV, and its mass is 5.6. With the band's anisotropy, the coupling adds to the polaron's mass, to first order, as α = 4.63 would in a round band. By direction and band, the masses run from about 1.1 to 6.7 or more, so one mass stands for them only roughly. So heavy a carrier, with so short a length, may really be a small polaron, which this model doesn't describe. The band is no ellipsoid, and by a rough estimate its warping could change the polaron's mass by over a fifth. So the polaron's mass counts as no value.", "Holes, at a point near k = (0.53, 0, −0.11): the conductivity mass is 7.4, and α uses ⟨√m⟩² = 5.6. Summed over the polar modes, α is 5.71, and with a mean phonon of 64 meV the length √(ħ/2mω) is 3.2 Å. The polaron is bound by 408 meV, and its mass is 56. With the band's anisotropy, the coupling adds to the polaron's mass, to first order, as α = 7.01 would in a round band. By direction and band, the masses run from about 2.1 to 14 or more, so one mass stands for them only roughly. The polaron's binding and mass are unsure, since so strongly coupled a carrier may well trap itself and hop, which a large polaron's model doesn't describe. Many carriers would lie further from the edge than the band was followed, so the conductivity mass and the polaron's mass are rough. None of these numbers for the holes counts as a value, since in r²SCAN another valley at a point near k = (0, 0.44, 0), or a flat stretch of the band, lies within 0.05 eV of their edge, and the model leaves that out.", "Each band within 0.12 eV of an edge is calculated out to 0.4 Å⁻¹ from it, and interpolated smoothly between the calculated directions. The conductivity mass is from the carriers' mean squared speed in those bands, by Boltzmann's weights. Their kT is set to two fifths of the phonons' energy, so that a parabolic band's current would be carried at that energy.", "For the coupling and the range of masses, a band is taken as a parabola in each direction, which understates α and the polaron's mass where it flattens further out. Where it doesn't reach the phonons' energy, the parabola is fitted where it comes nearest to that, and is rough. In the coupling, a split-off band counts by its Boltzmann factor at 300 K, or is left out if it's over 0.04 eV away and flat in some direction. A polaron's mass is the conductivity mass times the factor that Feynman's whole solution gives for the ellipsoid that best fits its band."]}, "run_times": {"this_property": ["r²SCAN DFPT Γ-point phonons, permittivity and Born charges with their ground state (34 atoms, 48 k-points, further k-points of its own for the field's response): 8.4 min on 16 vCPUs (Intel Xeon Platinum 8259CL).", "r²SCAN DFPT Γ-point phonons with their ground state (34 atoms, 144 k-points): 15 s on one H100 GPU.", "r²SCAN single point with band energies, 5 runs (34 atoms, 24 k-points): from 10 s (bands at 10 k-points) to 70 s (bands at 197 k-points) on 16 vCPUs (AMD EPYC), summing to 2.8 min.", "r²SCAN single point with band energies (34 atoms, 24 k-points, bands at 1 k-point): 75 s on 4 vCPUs (Intel Xeon).", "Together these used 3.1 vCPU-hours and 15 s of an H100."]}}